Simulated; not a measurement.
{"formula": "Li2Th2As3O", "space_group": "P4/nmm", "property": "relaxed structure and formation energy", "method": {"name": "r²SCAN", "program": "our DFT code", "known_error": "On compounds other than oxides and halides in our tests, it missed measured formation enthalpies by 0.06 eV per atom and volumes by 1.6% on average. Its competing phases and elements may have used any of our builds. Put on one zero, their energies agreed within 0.13 meV per atom in nine of ten, but about one magnetic run in fifty ended in another state."}, "notes": ["A learned potential took the relaxation's first steps, and DFT finished it. No distortion of lower symmetry was looked for, except any that an order of spins or orbitals brings, so the crystal may be unstable against one.", "The values with spin–orbit coupling rest on a further run, with no atom moved. All the others leave it out. In our tests on ThN and ThTe, the coupling raised the formation energy by 0.01 eV per atom in our DFT code, but by 0.06 and 0.03 in VASP.", "The hull is built from a list of measured and predicted phases of these elements, in the same method. Most of those were relaxed by a learned potential and then loosely by DFT, which in a few left the potential's cell as it was.", "In our tests the cohesive energies of Th to Cm missed by up to 1 eV per atom.", "The states at the Fermi level are averaged over about 0.1 eV.", "A label such as Th1 counts that element's sites, in the structure's order.", "The formation energy is relative to bcc Li, fcc Th, black As (not its usual form) and O₂ molecules.", "Our list of phases has no other structure of this formula, so none was compared.", "Thorium has no stable isotope, so this crystal is radioactive."], "values": {"formation_energy_eV_per_atom": -1.75, "energy_above_hull_meV_per_atom": 36, "cohesive_energy_eV_per_atom": 5.06, "band_gap_eV": 0.0, "states_at_fermi_level_per_eV_per_atom": 0.14, "unenhanced_sommerfeld_coefficient_mJ_per_K2_per_mol_of_atoms": 0.33, "density_g_per_cm3": 7.68, "volume_Å3_per_atom": 19.43, "magnetic_order": "none", "formation_energy_with_spin_orbit_eV_per_atom": -1.75, "band_gap_with_spin_orbit_eV": 0.0, "states_at_fermi_level_with_spin_orbit_per_eV_per_atom": 0.14, "dimensions_of_bonding": 3, "is_polar": false, "nearest_neighbours_Å": {"Th–O": 2.41, "Li–As": 2.59, "As–As": 2.84, "Th–As": 3.03}, "neighbours": {"Li": "4 As (2 at 2.59 and 2 at 2.64 Å) [LiAs₄ tetrahedron, angles 99 to 114°]", "Th1": "8 As (4 at 3.03 and 4 at 3.10 Å)", "Th2": "4 O at 2.41 Å and 4 As at 3.19 Å [1 more As at 4.11 Å]", "As1": "4 As at 2.84 Å and 4 Th at 3.03 Å", "As2": "4 Li at 2.59 Å and 4 Th at 3.19 Å", "As3": "4 Li at 2.64 Å and 4 Th at 3.10 Å", "O": "4 Th at 2.41 Å"}, "shortest_distances_of_other_pairs_Å": {"Li–Li": 2.84, "Li–Th": 3.57, "Th–Th": 3.89}, "lowest_mixture_of_other_formulas": [{"formula": "LiThAsO", "space_group": "P4/nmm", "share_of_atoms": 0.5, "formation_energy_eV_per_atom": -2.358, "structure_is_from": "OQMD"}, {"formula": "Li2ThAs2", "space_group": "P-3m1", "share_of_atoms": 0.312, "formation_energy_eV_per_atom": -1.209, "structure_is_by_analogy": true}, {"formula": "ThAs2", "space_group": "Pnma", "share_of_atoms": 0.188, "formation_energy_eV_per_atom": -1.222, "structure_is_by_analogy": true}], "energy_above_that_mixture_meV_per_atom": 36}, "structure": {"origin_choice": 2, "cell": {"a": 4.017, "c": 19.262}, "sites": [["Li", "4f", 0.75, 0.25, 0.2708], ["Th", "2c", 0.25, 0.25, 0.1176], ["Th", "2c", 0.25, 0.25, 0.5689], ["As", "2a", 0.75, 0.25, 0], ["As", "2c", 0.25, 0.25, 0.3554], ["As", "2c", 0.25, 0.25, 0.8184], ["O", "2b", 0.75, 0.25, 0.5]], "relaxed_in": "r²SCAN", "before_relaxation": {"source": "a calculated one, made by putting other elements into a structure from the Materials Project or the Crystallography Open Database and relaxing it with the learned potential PET-OMat", "space_group": "P4/nmm", "origin_choice": 2, "cell": {"a": 4.032, "c": 19.188}, "sites": [["Li", "4f", 0.75, 0.25, 0.271], ["Th", "2c", 0.25, 0.25, 0.1198], ["Th", "2c", 0.25, 0.25, 0.5688], ["As", "2a", 0.75, 0.25, 0], ["As", "2c", 0.25, 0.25, 0.3542], ["As", "2c", 0.25, 0.25, 0.8194], ["O", "2b", 0.75, 0.25, 0.5]]}}, "notes_on_the_results": {"notes": ["Through its 4 As, Li shares edges with 4 Li and 4 Th, and corners with 4 Li (Li–As–Li 99 to 102°) and 8 Th. Through its 8 As, Th1 shares faces with 4 Th, edges with 4 Li and 4 Th, and corners with 8 Li and 4 Th. Through its 4 As and 4 O, Th2 shares faces with 4 Th, edges with 4 Li and 4 Th, and corners with 8 Li and 4 Th.", "No moments survive from a start with parallel spins."]}, "run_times": {"relaxation_and_ground_state": ["The learned potential PET-MAD, first guess at the structure, which DFT may not use (16 atoms): 10 s on 4 vCPUs (Intel Xeon).", "Our DFT code, r²SCAN single point, 4 runs (16 atoms): from 8 s (98 k-points, light settings) to 21 s (98 k-points, spin-polarised, light settings) on 4 vCPUs, summing to 64 s.", "Our DFT code, r²SCAN relaxation (16 atoms, 128 k-points, 6 steps): 25 s on 16 vCPUs (Intel Xeon).", "Our DFT code, r²SCAN single point with band energies (16 atoms, 144 k-points, bands at 96 k-points): 22 s on 16 vCPUs (Intel Xeon).", "Our DFT code, r²SCAN single point with density of states (16 atoms, 98 k-points, 784-point k-mesh for the density of states): 19 s on 16 vCPUs (Intel Xeon).", "Our DFT code, r²SCAN+SOC single point with density of states (16 atoms, 98 k-points, 784-point k-mesh for the density of states): 91 s on 16 vCPUs (Intel Xeon).", "Together these used 47 vCPU-minutes."]}}